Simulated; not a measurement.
{"material": "amorphous Sb₃₁Ge₁₁S₃₃Se₂₅", "nominal_atomic_percent": {"Ge": 11.0, "S": 33.0, "Sb": 31.0, "Se": 25.0}, "how_its_cells_were_made": "A learned potential (a NEP) cooled 6 melts of about 100 atoms (starting temperature 1200 K) at 0.7 K/ps, under 0.3 GPa, and another, PET-MAD, annealed them. VASP, in r²SCAN+rVV10 without spin, then relaxed each glass's atoms and volume at 0 K. The melts were cooled under a load, which was chosen to bring six trial glasses near their measured densities. So fast a quench leaves more disorder than a real glass has, and the composition may really crystallise or unmix.", "cells": 6, "density": {"method": "The volume that VASP's r²SCAN+rVV10 gave after the learned potential's quench.", "known_error": "It was about 4% under the measured density in 32 chalcogenide glasses and films.", "g_per_cm3": 4.35}, "thermal_conductivity": {"method": "Calculated by the harmonic theory of Allen and Feldman, in r²SCAN+rVV10 without spin, by our plane-wave PAW DFT code. That relaxed each cell's atoms again at its volume, to 0.003 eV/Å, and found its force constants by perturbation theory, at 300 eV and Γ. They were interpolated to 4×4×4 wavevectors, with the long-ranged forces of the Born charges. Those forces are left out in cell 3, and the levels there are smeared by 0.05 eV. A mode's diffusivity sums its couplings to the others by the heat flux, and we gave that sum's delta function a Gaussian's standard deviation of 0.41 to 0.45 meV, which is four spacings of the lower half of the modes. The modes have Bose–Einstein statistics, and the structure is frozen at every temperature. Anharmonicity, the long free paths of sound waves, any electrons' heat and a film's interfaces are left out.", "known_error": "It usually reads low, and it failed its check on changes. For about 35 chalcogenide glasses and films at room temperature, it gave a median of about 0.75 of the measured value, and 0.6 to 1.15 for eight in ten. Most bulk selenides read about 0.7, as did Ge₂Sb₂Te₅, the best-measured film, while one laboratory's films and two Te-rich glasses mostly read high. It followed the changes among bulk Ge–Ga–Se glasses, but among like tellurides it did worse than assuming none. Other temperatures are unchecked, and many such glasses soften or crystallise below 600 K.", "numerical_tests": "In tests on about ten chalcogenide cells, another k-point moved the value at 300 K by up to 4%, and the recommended 500 eV by about 1% at most. Leaving out the Born charges' forces lowered it by 2 to 6%. VASP's force constants, with our own sum, gave 7% more in one cell. Twice the atoms moved GeSe₂'s by −1 ± 3%.", "cautions": ["Some of these results are doubtful; see the notes after them."], "at_300_k_w_per_m_k": 0.165, "its_standard_error_over_the_cells": 0.009, "by_cell_at_300_k_w_per_m_k": {"1": 0.168, "2": 0.17, "3": 0.154, "4": 0.142, "5": 0.203, "6": 0.155}, "thermal_diffusivity_at_300_k_mm2_per_s": 0.124, "by_temperature_w_per_m_k": {"100 K": 0.145, "150 K": 0.156, "200 K": 0.161, "250 K": 0.164, "300 K": 0.165, "400 K": 0.167, "500 K": 0.168, "600 K": 0.168}, "notes_on_the_results": {"cautions": ["In cells 1, 2, 3 and 5, some interpolated modes away from Γ are imaginary, and are left out.", "Cell 3: Its response to a field was very uneven, or off by over 10% by the program's estimate, so it was run again without the field."]}}, "minimum_thermal_conductivity": {"method": "Cahill and Pohl's formula, for comparison, with the speeds of sound from Voigt's averages of VASP's r²SCAN+rVV10 elastic constants. For those a learned potential proposed how the ions follow a strain.", "known_error": "It reads high. For about 35 chalcogenides, the value at 300 K was a median 1.3 times the measured one, and 1.1 to 2.1 for eight in ten. Such cells' Young's moduli average about 14% under the measured ones, so the speeds are probably a little low.", "longitudinal_and_transverse_speeds_km_per_s": [2.39, 1.28], "at_300_k_w_per_m_k": 0.29, "at_high_temperature_w_per_m_k": 0.29}, "thermodynamics": {"method": "Our harmonic sums over the same r²SCAN+rVV10 modes of our DFT code, at constant volume.", "known_error": "They weren't checked against measurements. They leave out anharmonicity, expansion, the glass transition and the configurational entropy.", "heat_capacity_j_per_g_k": {"100 K": 0.217, "150 K": 0.262, "200 K": 0.286, "250 K": 0.299, "300 K": 0.307, "400 K": 0.316, "500 K": 0.32, "600 K": 0.322}, "vibrational_entropy_at_300_k_j_per_k_and_mole_of_atoms": 39.3, "zero_point_energy_mev_per_atom": 29.5}, "vibrations": {"method": "Our sums over the same harmonic r²SCAN+rVV10 modes and Allen–Feldman diffusivities of our DFT code, with the cells pooled. A participation ratio is 1 where all atoms share a mode's energy equally.", "known_error": "They weren't checked against measurements. In four cells of various glasses, VASP's wavenumbers agreed within about 5 cm⁻¹ (root mean square). So small a cell describes the lowest band poorly, and overstates a localised mode's participation ratio.", "columns": ["per cent of the modes", "their mean diffusivity in mm²/s", "per cent of the conductivity at 300 K", "their mean participation ratio at Γ", "per cent of the infrared intensity at Γ, by the Born charges of cells 1, 2, 4, 5 and 6"], "by_wavenumber_per_cm": {"0 to 50": [14.6, 0.331, 41.5, 0.4, 2.6], "50 to 100": [24.1, 0.163, 33.6, 0.4, 8.0], "100 to 150": [16.3, 0.084, 11.6, 0.27, 11.9], "150 to 200": [13.0, 0.048, 5.1, 0.14, 17.5], "200 to 250": [9.0, 0.034, 2.4, 0.09, 12.2], "250 to 300": [9.7, 0.051, 3.7, 0.11, 25.1], "300 to 350": [7.4, 0.031, 1.6, 0.07, 11.3], "350 to 400": [4.6, 0.012, 0.4, 0.04, 8.1], "400 to 450": [1.2, 0.013, 0.1, 0.04, 3.4]}}, "dielectric_response": {"method": "Perturbation theory in r²SCAN+rVV10 by our DFT code, on one shifted k-point, with the ions' part from the harmonic modes at Γ. One soft mode can dominate that part in a cell, so these are medians over cells 1, 2, 4, 5 and 6.", "known_error": "These weren't checked against measurements, and defect levels in a quenched cell's gap can inflate them. In 99 chalcogenide cells the electronic constant was a median 6% above that of a method in VASP, and the static one 9%. In cells 1 and 5, the program warned that the k-points may be too few for this response.", "electronic_dielectric_constant": 8.89, "static_dielectric_constant": 19.9, "mean_born_charges_e": {"Ge": 2.53, "S": -2.09, "Sb": 2.7, "Se": -1.74}}, "run_times": ["r²SCAN+rVV10 relaxation, perturbation theory with a field and Allen–Feldman sums in our DFT code, 6 runs (97 to 103 atoms): 771 to 855 s each on 16 vCPUs (AMD EPYC).", "r²SCAN+rVV10 relaxation, perturbation theory and Allen–Feldman sums in our DFT code (97 atoms): 615 s on 16 vCPUs (AMD EPYC)."]}